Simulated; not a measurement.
{"formula": "Th3Si2", "space_group": "P4/mbm", "property": "relaxed structure and ground state", "method": {"name": "revPBE", "program": "dft", "in_general": "The crystal is relaxed with density functional theory in a plane-wave PAW code, using revPBE, a GGA functional, with spin. DFT starts from a learned potential's guess (PET-MAD or PET-OMat) where that lies near the starting structure, and from the starting structure too where the guess goes far. A few collinear magnetic orders are tried wherever a moment survives, and the relaxation keeps the starting symmetry unless such an order lowers it. All this is at 0 K, for perfectly ordered crystals, without zero-point energy, spin–orbit coupling, a Hubbard U or long-range dispersion forces."}, "notes": ["Thorium has no stable isotope, so this crystal is radioactive."], "values": {"volume_Å3_per_atom": 25.91, "density_g_per_cm3": 9.64, "formation_energy_eV_per_atom": -0.652, "band_gap_eV": 0.0, "magnetic_order": "none"}, "structure": {"cell": {"a": 7.874, "c": 4.179}, "sites": [["Th", "2a", 0, 0, 0], ["Th", "4h", 0.1805, 0.6805, 0.5], ["Si", "4g", 0.3869, 0.8869, 0]], "relaxed_in": "revPBE", "starting_structure": "a calculated one from the Materials Project", "before_relaxation": {"space_group": "P4/mbm", "cell": {"a": 7.867, "c": 4.156}, "sites": [["Th", "2a", 0, 0, 0], ["Th", "4h", 0.1811, 0.6811, 0.5], ["Si", "4g", 0.3875, 0.8875, 0]]}}, "notes_on_the_results": {"notes": ["Relaxed Th₃Si₂: space group P4/mbm, 10 atoms in the primitive cell, 25.91 Å³ per atom, 9.64 g/cm³", "Neighbours: Th1 has 4 Si at 3.17 Å and 8 Th at 3.57 Å. Th2 has 6 Si (2 at 3.11 and 4 at 3.16 Å) and 11 Th (4 at 3.57 and 7 at 4.02 to 4.18 Å). Si has 1 Si at 2.52 Å and 8 Th (2 at 3.11, 4 at 3.16 and 2 at 3.17 Å).", "Formation energy: −0.652 eV per atom, from fcc Th (space group Fm-3m) and Si (space group Fd-3m).", "Magnetism: no moments. No lower state came from starting with parallel or opposed spins.", "Band gap (revPBE): none, so it is a metal. The density of states at the Fermi level, averaged over about 0.1 eV, is 0.91 per eV per atom."]}, "run_times": {"this_calculation": ["The learned potential PET-MAD, first guess at the structure, which DFT may not use (10 atoms): 13 s on 4 vCPUs (AMD EPYC).", "revPBE single point, 10 runs: from 7 s (10 atoms, 54 k-points, spin-polarised) to 35 s (20 atoms, 96 k-points, spin-polarised, light settings) on 4 vCPUs, summing to 2.3 min.", "revPBE single point (20 atoms, 80 k-points, spin-polarised, light settings): 60 s on 16 vCPUs (Intel Xeon).", "revPBE relaxation (10 atoms, 160 k-points, 5 steps): 11 s on 4 vCPUs (AMD EPYC).", "revPBE single point with band energies (10 atoms, 180 k-points, bands at 108 k-points): 15 s on 4 vCPUs (AMD EPYC).", "Together these used 28 vCPU-minutes."]}}